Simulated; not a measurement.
{"formula": "TiPdP", "space_group": "Pnma", "property": "relaxed structure and formation energy", "method": {"name": "r²SCAN", "program": "dft", "known_error": "On compounds other than oxides and halides in our tests, it missed measured formation enthalpies by 0.06 eV per atom and volumes by 1.6% on average. Its competing phases and elements may have used any of our builds. Put on one zero, their energies agreed within 0.13 meV per atom in nine of ten, but about one magnetic run in fifty ended in another state."}, "notes": ["A learned potential took the relaxation's first steps, and DFT finished it. No distortion of lower symmetry was looked for, except any that an order of spins or orbitals brings, so the crystal may be unstable against one.", "The hull is built from a list of measured and predicted phases of these elements, in the same method. Most of those were relaxed by a learned potential and then loosely by DFT, which in a few left the potential's cell as it was.", "In our tests the cohesive energies of 22 transition metals missed by 0.4 eV per atom on average, and a compound carries its elements' errors in proportion.", "The states at the Fermi level are averaged over about 0.1 eV.", "Our list of phases has no other structure of this formula, so none was compared.", "r²SCAN can give a metal moments that are too large, or that the real one lacks, and can choose the wrong order."], "caution": "Some of these results are doubtful; see the notes after them.", "structure": {"cell": {"a": 6.268, "b": 3.743, "c": 7.351}, "sites": [["Ti", "4c", 0.0333, 0.25, 0.1701], ["Pd", "4c", 0.1445, 0.25, 0.5647], ["P", "4c", 0.2452, 0.25, 0.8747]], "relaxed_in": "r²SCAN", "before_relaxation": {"source": "a calculated one from the Alexandria database", "space_group": "Pnma", "cell": {"a": 6.317, "b": 3.729, "c": 7.374}, "sites": [["Ti", "4c", 0.0328, 0.25, 0.1714], ["Pd", "4c", 0.1498, 0.25, 0.561], ["P", "4c", 0.248, 0.25, 0.8718]]}}, "values": {"formation_energy_eV_per_atom": -0.978, "energy_above_hull_meV_per_atom": 12, "cohesive_energy_eV_per_atom": 5.03, "band_gap_eV": 0.0, "states_at_fermi_level_per_eV_per_atom": 0.46, "unenhanced_sommerfeld_coefficient_mJ_per_K2_per_mol_of_atoms": 1.09, "density_g_per_cm3": 7.13, "volume_Å3_per_atom": 14.37, "magnetic_order": "ferromagnetic", "kind_of_order_is_decided_in_this_method": false, "net_moment_μB_per_formula_unit": 0.81, "dimensions_of_bonding": 3, "is_polar": false, "nearest_neighbours_Å": {"Pd–P": 2.36, "Ti–P": 2.55}, "neighbours": {"Ti": "5 P (1 at 2.55, 2 at 2.58 and 2 at 2.77 Å), 6 Pd at 2.86 to 2.99 Å and 4 Ti (2 at 3.15 and 2 at 3.35 Å)", "Pd": "4 P (1 at 2.36, 2 at 2.44 and 1 at 2.54 Å), 2 Pd at 2.77 Å and 6 Ti at 2.86 to 2.99 Å [PdP₄ tetrahedron, angles 95 to 118°]", "P": "4 Pd (1 at 2.36, 2 at 2.44 and 1 at 2.54 Å) and 5 Ti (1 at 2.55, 2 at 2.58 and 2 at 2.77 Å)"}, "lowest_mixture_of_other_formulas": [{"formula": "TiP", "space_group": "P6_3/mmc", "share_of_atoms": 0.556, "formation_energy_eV_per_atom": -1.314, "structure_is_from": "the Materials Project"}, {"formula": "Pd3P", "space_group": "Pnma", "share_of_atoms": 0.222, "formation_energy_eV_per_atom": -0.509, "structure_is_from": "the Materials Project"}, {"formula": "TiPd3", "space_group": "P6_3/mmc", "share_of_atoms": 0.222, "formation_energy_eV_per_atom": -0.658, "structure_is_from": "the Materials Project"}], "energy_above_that_mixture_meV_per_atom": 12}, "notes_on_the_results": {"notes": ["Through its 5 P, Ti shares edges with 6 Ti and 6 Pd, and corners with 8 Ti (Ti–P–Ti 136 to 139°) and 8 Pd. Through its 4 P, Pd shares edges with 6 Ti and 2 Pd, and corners with 8 Ti and 8 Pd (Pd–P–Pd 100 to 129°).", "The formation energy is relative to ω-Ti (lower in r²SCAN than its usual form), fcc Pd (ferromagnetic in r²SCAN, unlike the real metal; the moments lower that metal by about 10 meV per Pd atom) and black P (measured enthalpies usually start from red P or else from white P, which lies higher).", "The relaxed crystal is itself among the listed phases, one built by analogy with a form of TiNiP.", "The magnetic order is undecided, since the lowest states are too close to rank with confidence."]}, "run_times": {"relaxation_and_ground_state": ["The learned potential PET-MAD, first guess at the structure, which DFT may not use (12 atoms): 12 s on 4 vCPUs (AMD EPYC).", "r²SCAN single point, 3 runs (12 atoms): from 12 s (270 k-points, light settings) to 38 s (528 k-points) on 4 vCPUs (AMD EPYC), summing to 67 s.", "r²SCAN single point, 17 runs (spin-polarised): from 7 s (12 atoms, 256 k-points, light settings) to 46 s (24 atoms, 128 k-points, light settings) on 16 vCPUs (AMD EPYC), summing to 7.0 min.", "r²SCAN relaxation, 4 runs: from 10 s (12 atoms, 224 k-points, 6 steps) to 38 s (24 atoms, 108 k-points, spin-polarised, 6 steps) on 16 vCPUs (AMD EPYC), summing to 88 s.", "r²SCAN single point (12 atoms, 270 k-points, spin-polarised, light settings): 79 s on 16 vCPUs (AMD EPYC).", "r²SCAN single point with band energies (12 atoms, 528 k-points, bands at 246 k-points, spin-polarised): 25 s on 16 vCPUs (AMD EPYC).", "Together these used 2.8 vCPU-hours."]}}